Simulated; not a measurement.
{"formula": "Tl2PbMo2O8", "space_group": "R-3m", "property": "Seebeck coefficient against doping and temperature", "of": {"carriers": "holes"}, "method": {"name": "Boltzmann equation at a constant relaxation time, on HSE06's bands with spin–orbit coupling", "program": "The DFT code and BoltzTraP2 26.3.1", "known_error": "In our only tests with gaps over 1 eV in r²SCAN, on three oxides and TiCoSb, whose gaps reach 2.2 eV, it fell short of all 14 measured coefficients, typically by a third. Our tests had bands that were fitted to HSE06's levels at fewer k-points."}, "notes": ["Each mass is that of one parabolic band with as many holes and the same conductivity or Seebeck coefficient.", "The values without an axis are for grains of all orientations side by side.", "While one sign of carrier conducts, the coefficient depends on how the relaxation time changes with energy, and not on its length. The second set of values has scattering in proportion to the density of states, which in doped crystals missed measurements by more, nearly always falling short, and sometimes had the wrong sign.", "Doping only moves the Fermi level in the static crystal's bands, which is crude at 10²¹ per cm³. Phonon drag and polarons are left out, and whether the crystal can be so doped or so heated isn't calculated.", "The remaining notes are on the crystal's structure and ground state.", "In a wide-gap oxide of Ti, V, Nb, Ta, Mo or W, the gap in r²SCAN is typically 0 to 15% below the measured edge of absorption, by our tests.", "With spin–orbit coupling a gap in r²SCAN is usually too narrow, so it needn't be nearer the real one than the gap without."], "caution": "Some of these results are doubtful; see the notes after them.", "values": {"net_doping_per_cm3": [1e+18, 1e+19, 1e+20, 1e+21], "seebeck_coefficient_microvolt_per_K": {"300 K": [712, 514, 317, 131], "600 K": [771, 573, 374, 176], "900 K": [800, 602, 404, 204]}, "seebeck_coefficient_with_scattering_by_density_of_states_microvolt_per_K": {"300 K": [663, 465, 270, 96], "600 K": [747, 549, 351, 162], "900 K": [801, 602, 405, 214]}, "seebeck_coefficient_by_axis_microvolt_per_K": {"a": {"300 K": [714, 515, 319, 134], "600 K": [771, 573, 375, 175], "900 K": [796, 597, 399, 198]}, "c": {"300 K": [709, 510, 314, 124], "600 K": [771, 572, 374, 178], "900 K": [816, 618, 419, 225]}}, "conductivity_over_relaxation_time_1e18_per_ohm_m_s": {"300 K": [0.016, 0.16, 1.6, 14], "600 K": [0.012, 0.12, 1.2, 11], "900 K": [0.0097, 0.097, 0.96, 8.9]}, "conductivity_over_relaxation_time_by_axis_1e18_per_ohm_m_s": {"a": {"300 K": [0.018, 0.18, 1.8, 17], "600 K": [0.014, 0.14, 1.4, 13], "900 K": [0.011, 0.11, 1.1, 10]}, "c": {"300 K": [0.011, 0.11, 1.1, 9.8], "600 K": [0.0081, 0.081, 0.8, 7.2], "900 K": [0.0066, 0.066, 0.66, 6.2]}}, "fermi_level_below_the_valence_band_top_eV": {"300 K": [-0.15, -0.09, -0.03, 0.05], "600 K": [-0.36, -0.24, -0.12, 0.01], "900 K": [-0.59, -0.41, -0.23, -0.04]}, "conductivity_mass_in_electron_masses": {"300 K": [1.8, 1.8, 1.8, 2.0], "600 K": [2.3, 2.3, 2.3, 2.6], "900 K": [2.9, 2.9, 2.9, 3.2]}, "seebeck_mass_in_electron_masses": {"300 K": [5.5, 5.4, 5.4, 5.1], "600 K": [4.3, 4.3, 4.3, 3.9], "900 K": [3.6, 3.6, 3.6, 3.3]}, "highest_power_factor_over_relaxation_time_1e10_W_per_m_K2_s": {"300 K": 26, "600 K": 34, "900 K": 37}, "doping_at_that_power_factor_per_cm3": {"300 K": 6e+20, "600 K": 9e+20, "900 K": 1e+21}, "seebeck_coefficient_at_that_power_factor_microvolt_per_K": {"300 K": 167, "600 K": 189, "900 K": 204}, "gap_of_these_bands_eV": 3.91}, "structure": {"cell": {"a": 6.05, "c": 21.601}, "sites": [["Tl", "6c", 0, 0, 0.1922], ["Pb", "3a", 0, 0, 0], ["Mo", "6c", 0, 0, 0.3948], ["O", "6c", 0, 0, 0.314], ["O", "18h", 0.1612, 0.8388, 0.5794]], "relaxed_in": "r²SCAN", "starting_structure": "a calculated one from the Materials Cloud three-dimensional crystals database, as copied in the data set Massive Atomic Diversity"}, "ground_state": {"method": "r²SCAN", "program": "dft", "energy_above_hull_meV_per_atom": 25, "magnetic_order": "none"}, "notes_on_the_results": {"notes": ["HSE06's levels were calculated at every k-point. A rough fit to them, from r²SCAN's bands, served only to choose the first of those k-points.", "The bands have a gap of 3.91 eV, against a gap of 3.19 eV in r²SCAN with spin–orbit coupling.", "Within 0.3 eV of their top, the valence bands have maxima at the zone-boundary point k = (0.5, 0, 0.5) (3 valleys), at the zone-boundary point k = (0, 0, 1.5) (one valley, 0.01 eV lower) and at a point near k = (0.15, 0.15, 0) (6 valleys, 0.20 eV lower). Here k is in the reciprocal axes of the conventional cell. Valleys with a barrier of under 15 meV between them count as one. Where two bands cross, the interpolation can make the crossing look like a valley.", "The sums count the calculated bands' states within 1.2 eV of the band edges, with BoltzTraP2's limit on the Fermi function's argument (fd._FD_XMAX) set to 60. For the second set, our script finds the mean squared velocity at each energy in bins of 0.005 meV, on up to eight randomly shifted k-meshes.", "BoltzTraP2 interpolated the bands from 146 k-points that symmetry leaves distinct, and misses further points near the edges by about 1 meV. As a check, the sums were repeated with those further points in the interpolation, with other random shifts. That changes the given tables of Seebeck coefficients and conductivities by 1% or less, with a coefficient's size taken as at least 86 μV/K and at most 500.", "The highest power factor is sought among the dopings of 10¹⁷ to 10²¹ per cm³ that give the coefficient the carriers' own sign, and leave the Fermi level within 0.5 eV of the gap. At 900 K it is still rising at one of those limits."]}, "run_times": {"this_property": ["r²SCAN+SOC single point with band energies, 6 runs (13 atoms, 50 k-points): from 6 s (bands at 5 k-points) to 24 s (bands at 71 k-points) on 16 vCPUs, summing to 90 s.", "Gaussian-process model of a hybrid's correction to the bands, 3 runs: 1 to 2 s each on 4 vCPUs (Intel Xeon), summing to 4 s.", "HSE06+SOC single point with band energies, 2 runs (13 atoms, 25 k-points, light settings): 1.9 min (bands at 18 k-points) and 2.0 min (bands at 12 k-points) on 16 vCPUs (AMD EPYC).", "HSE06+SOC single point with band energies, 2 runs (13 atoms, 25 k-points, bands at 99 k-points, light settings): 15 to 20 min each on 16 vCPUs (Intel Xeon).", "BoltzTraP2, band interpolation and Boltzmann transport, 2 runs (13 atoms, 8 bands): 15 s (146 irreducible k-points) and 17 s (178 irreducible k-points) on 4 vCPUs (AMD EPYC).", "BoltzTraP2, band interpolation and search for valleys (13 atoms, 8 bands, 146 irreducible k-points): 2 s on 4 vCPUs (AMD EPYC).", "Together these used 11 vCPU-hours."]}}